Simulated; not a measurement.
{"material": "amorphous SiO₂/largely crystalline HfO₂ with an oxide layer of 50% Ac and 50% Tl, at 3.6×10¹⁴ cations/cm²", "family": "thinner and thicker dipole layers between amorphous silica and largely crystalline hafnia", "design": {"dopant": "Ac", "codopant": "Tl", "share": 50, "cations": 4}, "added_cations_1e14_per_cm2": {"Ac": 1.81, "Tl": 1.81}, "method": "Learned potentials made this structure. NEP89 quenched the two films, and PET-MAD relaxed them, and then, with every mass set to 25 u, melted the middle of the stack at 5000 K, held it at 3200 K for 4.5 ps, cooled it to 1400 K in 9 ps and then to 100 K, and relaxed it. r²SCAN at 500 eV (PAW, Γ point, dipole correction) then relaxed it for up to 12 steps, towards 0.12 eV/Å. Atoms tagged 0 stayed where the potentials put them, and those tagged 2 moved as one body. The undoped stacks' and crystalline oxides' values were calculated beforehand in the DFT code, with the same PAW files. A threshold shift is the vacuum step of a blank, which is the same stack with a layer of HfO₂, less this stack's. The blank's layer has as many cations as this one. What HSE06 adds to the blank is taken from a blank with eight. No cell was tested for whether bonds still join the silica to the hafnia.", "check_against_measurements": "At this dose the method failed its check. With La, Al and Y, mean shifts from the blank were 0.165 V off, where predicting no shift gives 0.166, though the three came out in the measured order. From the stack with no layer, which wasn't the check's zero, they were 0.05 V off. The measured values were interpolated or scaled from other doses, and the other elements and quantities are unchecked at this one. No measured shift was compared for Ac. No measured shift was compared for Tl.", "limits": "There is no silicon channel, gate metal or fixed charge, and the layer was put at the interface by hand. The potentials have no explicit long-range electrostatics. PET-MAD's energies favour large dipoles more than r²SCAN's do, so it probably exaggerates differences between layers. The slab's free faces can set its gap. The melt's height is fixed by an assumed volume for each oxide, which the added thickness mostly repeats.", "note": "This is one small glass. Its step scatters from glass to glass by 0.6 to 1.2 V, depending on the layer, so only the mean of many is a prediction. A state's shares are as the DFT code divides it among the atoms, and another division would give other shares.", "zero_of_the_shifts": "The blank only adds HfO₂ to HfO₂, which should shift nothing, yet its vacuum step lies 0.21 ± 0.05 V from that of the stack with no layer, for an unknown cause. So the zero of these shifts is unsure by about that much, and those from the blank were mostly more negative than the measured ones.", "threshold_shift_of_all_cells_V": {"mean": -0.551, "standard_error": 0.073, "cells": 127, "mean_from_the_stack_with_no_layer": -0.332}, "r2SCAN": {"vacuum_step_hafnia_less_silica_eV": -0.68, "slab_gap_eV": 3.76, "highest_filled_state_shares": {"O": 0.94, "Si": 0.0, "Hf": 0.05, "Tl": 0.0, "Ac": 0.01}, "lowest_empty_state_shares": {"O": 0.39, "Si": 0.02, "Hf": 0.25, "Tl": 0.33, "Ac": 0.01}, "threshold_shift_V": -1.112, "largest_force_left_eV_per_angstrom": 0.113, "dopants": {"Ac": {"effective_coordination_number": 6.43, "oxygen_bond_angstrom": 2.563, "share_of_its_oxygens_on_Si": 0.21, "share_of_its_oxygens_on_Hf": 0.93}, "Tl": {"effective_coordination_number": 4.69, "oxygen_bond_angstrom": 2.825, "share_of_its_oxygens_on_Si": 0.6, "share_of_its_oxygens_on_Hf": 0.6}}, "Si_O_Si_bridges": 45, "oxygens_on_one_Si": 6, "O_O_bonds": 0}, "structure_from_the_learned_potentials": {"cell_angstrom": [10.5, 10.5, 28.0], "elements": "O Si O O O O O O O O O O O Si Si Si O O Si Si O O O O Si Si O Si Si O Si O Si O O O O Si O Si Si O O O Si O O O O O Si O O O O O O O Si O Si O Si O O Si Si Si Si O O O O Hf O O O Hf O O O Hf O O Hf O O Hf Hf O O Hf O O O O Hf O O O O Hf Hf O Hf O Hf Hf O Hf O O O Hf O O Hf O O Hf O O O Hf Hf O Hf O O O O Hf Hf O O Hf O O O O O Hf O O O Tl O Ac O Ac O Tl", "tags": "10011000111011110011001000001110011011000111110101101001111000011100110012112122211122112221111112212122222121121222112122112111221221122111222111111111", "positions_angstrom": [[3.84, 0.559, 12.758], [8.002, 7.991, 6.08], [7.133, 3.147, 7.45], [8.056, 6.439, 9.436], [3.596, 5.187, 10.86], [8.863, 3.274, 5.543], [6.727, 7.056, 5.693], [1.797, 2.548, 8.529], [1.347, 6.3, 10.788], [3.033, 6.901, 15.563], [3.33, 7.835, 9.99], [3.029, 1.208, 6.615], [5.733, 9.616, 13.592], [5.271, 10.404, 12.271], [9.776, 3.503, 11.715], [1.842, 7.618, 14.718], [7.755, 9.486, 5.418], [6.931, 1.698, 5.194], [5.027, 4.938, 11.614], [2.472, 10.332, 13.292], [6.109, 5.636, 7.826], [7.339, 0.576, 7.554], [10.353, 3.543, 10.2], [2.779, 5.827, 8.431], [5.842, 5.8, 6.238], [6.678, 1.872, 8.321], [9.803, 2.257, 7.998], [6.895, 0.259, 5.995], [4.537, 8.832, 9.511], [1.403, 6.529, 13.559], [0.545, 6.327, 12.195], [10.271, 7.116, 8.211], [10.006, 3.238, 6.68], [1.482, 10.345, 12.019], [5.462, 3.33, 11.551], [5.298, 10.439, 5.997], [6.07, 5.624, 10.582], [6.804, 2.444, 11.371], [10.113, 4.796, 7.126], [2.876, 5.554, 6.831], [8.895, 7.682, 8.869], [7.109, 2.052, 9.839], [8.169, 3.206, 11.879], [4.97, 9.738, 10.812], [9.048, 8.742, 11.653], [0.038, 2.204, 12.406], [8.03, 8.326, 7.664], [5.517, 0.675, 17.107], [1.516, 6.285, 6.246], [1.865, 0.784, 14.414], [0.191, 0.737, 11.682], [4.183, 9.732, 8.163], [6.487, 1.017, 12.117], [0.881, 2.665, 6.031], [4.234, 6.1, 6.108], [9.117, 8.769, 10.038], [2.71, 8.834, 13.896], [2.67, 10.054, 16.909], [2.77, 6.293, 9.989], [3.01, 3.944, 6.638], [10.464, 6.344, 6.787], [6.355, 4.455, 5.423], [4.367, 0.51, 7.201], [10.189, 4.924, 12.382], [0.242, 0.975, 10.087], [6.45, 6.379, 9.224], [2.219, 2.569, 6.95], [7.271, 3.165, 5.838], [0.337, 2.335, 9.219], [5.779, 7.853, 9.17], [9.401, 7.14, 5.781], [5.075, 1.674, 8.103], [8.091, 9.764, 18.046], [9.165, 10.098, 22.378], [0.29, 4.886, 19.036], [9.124, 4.116, 17.188], [5.665, 8.635, 20.985], [8.801, 5.65, 18.614], [2.165, 0.858, 20.798], [2.166, 3.383, 20.987], [7.416, 0.892, 22.754], [9.321, 0.756, 18.707], [0.732, 8.322, 15.639], [7.713, 8.592, 12.474], [7.414, 7.516, 21.275], [3.914, 6.142, 22.746], [1.809, 2.06, 16.782], [3.815, 5.07, 16.402], [2.166, 10.1, 22.38], [3.916, 8.95, 22.806], [9.163, 0.852, 20.795], [6.011, 10.298, 18.82], [9.165, 6.849, 17.126], [7.316, 1.374, 14.831], [9.618, 10.172, 15.137], [7.494, 7.192, 19.261], [0.404, 3.378, 17.605], [3.916, 0.892, 22.75], [2.166, 8.633, 20.988], [3.902, 2.436, 19.152], [5.666, 6.109, 20.793], [1.97, 5.979, 18.756], [3.915, 2.267, 21.279], [9.165, 3.378, 20.99], [5.666, 4.852, 22.375], [7.412, 3.702, 22.805], [3.914, 7.518, 21.277], [0.832, 0.35, 16.115], [7.414, 8.95, 22.802], [5.713, 6.485, 18.533], [3.963, 10.313, 19.035], [0.417, 3.699, 22.805], [7.447, 1.631, 18.987], [5.666, 10.101, 22.378], [9.167, 8.629, 20.987], [0.413, 6.14, 22.755], [7.846, 10.21, 14.067], [5.432, 6.283, 16.468], [9.169, 6.102, 20.794], [2.274, 9.268, 18.803], [2.16, 6.106, 20.796], [3.916, 3.702, 22.805], [0.862, 7.618, 19.08], [3.673, 1.549, 17.525], [0.415, 7.513, 21.28], [5.706, 8.507, 17.978], [9.143, 8.7, 16.637], [0.274, 9.91, 17.943], [0.416, 8.949, 22.806], [7.415, 6.143, 22.746], [4.457, 3.165, 16.283], [2.165, 4.85, 22.378], [7.414, 2.265, 21.28], [7.492, 8.76, 15.452], [3.936, 5.273, 18.356], [0.416, 2.264, 21.279], [5.665, 3.384, 20.984], [10.086, 7.618, 12.163], [6.939, 4.878, 18.339], [9.752, 1.631, 16.908], [5.668, 0.858, 20.798], [9.166, 4.85, 22.379], [0.413, 0.89, 22.75], [9.42, 10.315, 12.146], [3.478, 7.618, 19.06], [3.118, 3.117, 13.718], [0.292, 2.139, 19.201], [7.091, 2.762, 16.749], [1.824, 4.85, 16.972], [4.936, 8.682, 15.752], [5.067, 5.414, 13.123], [7.343, 6.265, 13.757]]}, "structure_after_r2SCAN": {"cell_angstrom": [10.5, 10.5, 28.0], "elements": "O Si O O O O O O O O O O O Si Si Si O O Si Si O O O O Si Si O Si Si O Si O Si O O O O Si O Si Si O O O Si O O O O O Si O O O O O O O Si O Si O Si O O Si Si Si Si O O O O Hf O O O Hf O O O Hf O O Hf O O Hf Hf O O Hf O O O O Hf O O O O Hf Hf O Hf O Hf Hf O Hf O O O Hf O O Hf O O Hf O O O Hf Hf O Hf O O O O Hf Hf O O Hf O O O O O Hf O O O Tl O Ac O Ac O Tl", "tags": "10011000111011110011001000001110011011000111110101101001111000011100110012112122211122112221111112212122222121121222112122112111221221122111222111111111", "positions_angstrom": [[3.858, 0.57, 12.583], [8.002, 7.991, 6.08], [7.133, 3.147, 7.45], [8.053, 6.448, 9.443], [3.6, 5.199, 10.884], [8.863, 3.274, 5.543], [6.727, 7.056, 5.693], [1.797, 2.548, 8.529], [1.335, 6.274, 10.733], [3.111, 6.921, 15.447], [3.341, 7.828, 9.983], [3.029, 1.208, 6.615], [5.771, 9.67, 13.499], [5.311, 10.431, 12.173], [9.809, 3.46, 11.708], [1.941, 7.618, 14.568], [7.755, 9.486, 5.418], [6.931, 1.698, 5.194], [5.031, 4.961, 11.651], [2.522, 10.268, 13.075], [6.109, 5.636, 7.826], [7.339, 0.576, 7.554], [10.381, 3.531, 10.193], [2.779, 5.827, 8.431], [5.842, 5.8, 6.238], [6.678, 1.872, 8.321], [9.803, 2.257, 7.998], [6.895, 0.259, 5.995], [4.546, 8.813, 9.483], [1.474, 6.485, 13.475], [0.566, 6.275, 12.156], [10.271, 7.116, 8.211], [10.006, 3.238, 6.68], [1.519, 10.261, 11.81], [5.495, 3.363, 11.566], [5.298, 10.439, 5.997], [6.054, 5.642, 10.59], [6.826, 2.484, 11.352], [10.113, 4.796, 7.126], [2.876, 5.554, 6.831], [8.895, 7.682, 8.869], [7.135, 2.12, 9.811], [8.203, 3.211, 11.865], [5.032, 9.728, 10.736], [9.068, 8.679, 11.615], [0.062, 2.131, 12.352], [8.03, 8.326, 7.664], [5.647, 0.659, 16.872], [1.516, 6.285, 6.246], [1.853, 0.712, 14.166], [0.209, 0.673, 11.61], [4.183, 9.732, 8.163], [6.519, 1.026, 12.0], [0.881, 2.665, 6.031], [4.234, 6.1, 6.108], [9.168, 8.773, 10.008], [2.802, 8.78, 13.667], [2.79, 10.038, 16.674], [2.781, 6.285, 9.992], [3.01, 3.944, 6.638], [10.464, 6.344, 6.787], [6.355, 4.455, 5.423], [4.367, 0.51, 7.201], [10.247, 4.863, 12.386], [0.191, 0.945, 10.022], [6.447, 6.373, 9.23], [2.219, 2.569, 6.95], [7.271, 3.165, 5.838], [0.336, 2.326, 9.21], [5.777, 7.84, 9.115], [9.401, 7.14, 5.781], [5.075, 1.674, 8.103], [8.202, 9.747, 17.882], [9.315, 10.059, 22.114], [0.461, 4.845, 18.779], [9.304, 4.115, 16.908], [5.815, 8.595, 20.721], [8.984, 5.621, 18.349], [2.315, 0.818, 20.534], [2.316, 3.344, 20.722], [7.566, 0.852, 22.49], [9.439, 0.766, 18.463], [0.84, 8.381, 15.444], [7.701, 8.541, 12.37], [7.564, 7.477, 21.01], [4.064, 6.103, 22.482], [1.935, 2.015, 16.484], [3.97, 5.059, 16.125], [2.316, 10.06, 22.115], [4.066, 8.911, 22.542], [9.313, 0.813, 20.531], [6.156, 10.29, 18.581], [9.308, 6.797, 16.828], [7.465, 1.4, 14.57], [9.663, 10.124, 14.979], [7.677, 7.155, 18.995], [0.56, 3.348, 17.341], [4.066, 0.853, 22.486], [2.316, 8.594, 20.723], [4.015, 2.413, 18.889], [5.816, 6.07, 20.529], [2.124, 5.95, 18.482], [4.065, 2.228, 21.015], [9.315, 3.338, 20.726], [5.815, 4.812, 22.111], [7.562, 3.663, 22.541], [4.064, 7.479, 21.012], [0.908, 0.288, 15.916], [7.564, 8.911, 22.537], [5.892, 6.443, 18.271], [4.09, 10.286, 18.789], [0.567, 3.66, 22.541], [7.584, 1.642, 18.751], [5.816, 10.062, 22.114], [9.317, 8.59, 20.723], [0.563, 6.101, 22.491], [7.915, 10.185, 13.917], [5.615, 6.247, 16.209], [9.319, 6.062, 20.53], [2.412, 9.249, 18.58], [2.31, 6.067, 20.532], [4.066, 3.662, 22.54], [0.981, 7.571, 18.825], [3.798, 1.52, 17.271], [0.565, 7.473, 21.016], [5.861, 8.478, 17.797], [9.208, 8.673, 16.468], [0.378, 9.889, 17.748], [0.566, 8.91, 22.542], [7.565, 6.104, 22.482], [4.543, 3.137, 16.009], [2.315, 4.811, 22.114], [7.564, 2.226, 21.016], [7.556, 8.72, 15.302], [4.098, 5.267, 18.078], [0.566, 2.225, 21.015], [5.815, 3.345, 20.72], [10.078, 7.542, 12.138], [7.122, 4.844, 18.101], [9.874, 1.613, 16.666], [5.818, 0.819, 20.533], [9.315, 4.81, 22.114], [0.563, 0.85, 22.486], [9.461, 10.246, 12.116], [3.597, 7.595, 18.794], [2.901, 3.021, 13.74], [0.443, 2.115, 18.944], [7.226, 2.796, 16.482], [1.99, 4.793, 16.698], [4.989, 8.676, 15.608], [5.074, 5.437, 13.158], [7.415, 6.246, 13.872]]}, "run_times": ["melt and quench of 2 cells with the learned potential PET-MAD, 64 runs (152 atoms): 2,760 to 8,044 s each on 4 vCPUs (AMD EPYC).", "r²SCAN relaxation, 127 runs (152 atoms): 263 to 1,882 s each on 16 vCPUs (AMD EPYC, Intel Xeon).", "HSE06 single point, 4 runs (152 atoms): 665 to 1,235 s each on 16 vCPUs (AMD EPYC, Intel Xeon)."]}